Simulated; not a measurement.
{"film": "amorphous In₂O₃", "defect": "one N in place of an O", "series": "N atoms in place of O in amorphous In₂O₃, from site to site", "method": "Plane-wave PAW DFT in our DFT code, at the one k-point (¼, ¼, ¼) and at the film's own fixed lattice. r²SCAN found the structures, with the middle of a smooth cutoff at 330 eV in the searches and then at 540 eV. HSE06, DD-PBE0 and HISS are single points at those structures, at 510 eV. DD-PBE0 has 1/ε∞ = 0.243 of exact exchange, by the film's calculated ε∞, and HISS is a double range-separated hybrid. An even number of electrons was relaxed without spin, and then tested for a lower magnetic state in r²SCAN, but not in the hybrids. \"HSE06, relaxed\" is no single point, but has each structure converged again in HSE06. At each charge DFT relaxed starting structures about the site. Where a first round of those gave a form of the wanted sort, with an even number of electrons, a learned potential proposed more. The lowest form of that sort was taken, which needn't be the lowest in the cell. Where hops were searched, it then settled, step by step, into any lower minimum that it reaches with its charge kept, either over less than 0.2 eV or, if that minimum is no hop away, by a way no higher than its lowest hop. The film wasn't annealed about it. At −1 it's the ion N³⁻ at the chosen O's site, or within 2.5 Å of it. At 0 that N has one hole, and at +1 it's bonded to a neighbouring O, wherever the two then lie. A lone N with two holes, or one that is bonded to several O, wasn't searched. A single hole counts as trapped if two atoms have at least 0.45 of its spin in r²SCAN, by Hirshfeld's moments. r²SCAN tends to spread a hole, and to distort the film too little about it. It may find none where a hybrid would, and the hybrids' single points may bind one too weakly. That, or a missed form, would make the correlation energy U too low. A formation energy has the Fermi level at the same method's conduction edge, counts N from ½N₂ and O from ½O₂ at rest, and has Kumagai and Oba's correction for a charge's images. A level (q/q′) is the Fermi level at which those charges' lowest forms tie. Unless they say otherwise, levels are counted from the same method's conduction edge in the perfect cell, with its atoms at rest, so a positive one is in the band. The valence edge is that cell's highest filled level, and a level under it means that the holes would rather be in the band. Two charges' forms may lie at different places, and what is calculated from both then includes the energy of that move. The edges are from a 2×2×2 mesh through Γ. Electrons that spread over more than a quarter of the atoms are the band's, and give no value. Atoms' charges and spins, lengths and harmonic wavenumbers are r²SCAN's, the last with all but the defect's own atoms held. A free energy adds the ideal gases, those atoms' modes and an O₂'s spin states, less the chosen O's three modes for each O of the film that those atoms include or replace, and no other change in the film's vibrations or edges. To see whether the glass itself had relaxed, each of r²SCAN's forms was undone and relaxed, which can miss a gain. A form one hop away wasn't, and may include one. It's the end of a hop that was recorded, and others may end lower. In, Ga and Zn count as bonded to O, F or N within 2.65, 2.35 and 2.5 Å, and to Cl within 0.35 more. Two anions are bonded within 2.1 Å, or 2.3 with Cl. A metal's count of O leaves out an added O₂. Its bond to O is broken or made if it passes that length by 0.15 Å on both sides. Coordinates are in Å from the middle of the defect's anions, or from the O that has most of a lone hole, as are a form's distances to the chosen site and to other forms. The film's change leaves out any atom that is added or taken out, with its bonds.", "film's_making": "The film is modelled by 7 cubic, periodic and stoichiometric cells of 180 atoms, with no surface and no hydrogen of their own. A learned potential cooled each from a melt, at 30 K/ps from 1,900 to 700 K, at no pressure. Most compositions were cooled more slowly, but those like this one then tend to crystallise. 5 more of this film's cells were dropped for beginning to crystallise. r²SCAN relaxed the cells to zero pressure, though a cube keeps a shear stress of about 1 GPa, and aged them: it put a vacancy (neutral, and +2) or a proton at each O, or a hydride beside each metal atom, relaxed, undid that and relaxed again, and kept any form that was over 0.04 eV lower with no O–O or metal–metal bond. A wider search can still find lower ones. A sputtered or ALD film isn't made so, and its structure may differ.", "known_errors": "At 30 sites of ten such defects in three compositions, r²SCAN's search was repeated with up to twice the starts and other random shakes. Of their 55 forms, 51 kept their energy within 0.05 eV. The other four differed by 0.3 to 0.5 eV (20 to 35% of r²SCAN's mean gap), two each way, so a search can miss a lower form. In cells four times as large, relaxed again in r²SCAN at the lower cutoff and with no new search, 55 formation energies moved by 0.13 eV, and 39 levels by 0.12 (root mean squares; both about 9% of that gap). Those of charged added O, of two holes and of two trapped electrons moved by up to 0.5. At the same structures, 16 r²SCAN levels differed in VASP by 0.04 eV, and 47 formation energies by 0.08 (root mean squares; 3 and 6% of that gap). From each method's conduction edge, 27 two-electron levels of added O, and of N, F or Cl in an O's place, lay on average 0.60 eV higher in r²SCAN than in the RPA with G₀W₀'s edge, and 0.42 higher in HSE06 (20 and 14% of G₀W₀'s gap). DD-PBE0's and HISS's differed from the RPA's by 2 and 4% of it (root mean squares).", "lab_check": "No energy or level of this defect in an amorphous film was compared with a measurement, so those and their trends with composition are unchecked. In crystals, the enthalpies of making Zn₃N₂, GaN and InN from their metals' oxides and N₂, with O₂ given off, were compared with measured ones, at 298 K and with r²SCAN's harmonic modes. HSE06's were 8% too low (0.39 eV for each N; a root mean square), which misses our bar of 0.2 eV, DD-PBE0's 8%, r²SCAN's 6% and HISS's 3%. HSE06's changes between metals were off by 22% of the measured changes, within our bar of 50%. In crystalline ZnO, the (0/−1) level's depth under the conduction edge was compared with a measured optical threshold. HSE06's was 45% too shallow (0.95 eV), which misses our bar of 0.3 eV, r²SCAN's 72%, DD-PBE0's 30% and HISS's 27%, though a threshold can overstate a level's depth. There HSE06 puts most of the neutral form's hole on N, as is observed. The level's change between oxides is unchecked. HSE06's gap of amorphous InGaZnO₄ is 21% under measured ones, and DD-PBE0's and HISS's are 8 to 9% over.", "cell": {"atoms": "In72 O108", "side_Å": 13.44, "film's_density_g/cm³": 6.77}, "site": "cell 4, site 148 (In4), an O that was chosen at random, apart from its cell's others, though its defect then led to a lower form of the cell", "that_O_in_the_perfect_film": {"its_metals_(and_how_many_O_each_has)": "In at 2.06 Å (6 O), In at 2.08 Å (5 O), In at 2.19 Å (6 O), In at 2.24 Å (6 O)", "Bader_charge_e": -1.31, "electron's_potential_energy_over_the_mean_at_O_eV": -0.26, "atoms_within_3.5_Å_of_it_xyz": "O 0.00 0.00 0.00; In 1.46 -1.14 -0.91; In -0.22 0.93 1.84; In 0.35 1.83 -1.15; In -1.85 -0.72 -1.04; O -0.94 2.48 0.49; O -0.37 -1.48 -2.37; O -1.54 1.15 -2.07; O 1.16 -2.69 0.51; O 1.82 0.45 -2.33; O -2.12 -2.11 0.57; O 2.21 2.13 -0.18; O -2.02 0.23 2.54; O 0.54 -0.59 3.15"}, "cell's_gap_eV": {"r²SCAN": 1.14, "HSE06": 2.1, "DD-PBE0": 2.72, "HISS": 3.04, "HSE06, relaxed": 2.13}, "calculated_static_permittivity_in_the_correction": 15.9, "charges": [{"charge": "+1", "starting_structures": "33", "it_is": "N bonded to an O", "bonds": ["O–N at 1.525 Å"], "its_anions": [{"atom": "O", "its_metals_(and_how_many_O_each_has)": "In at 2.18 Å (5 O), In at 2.23 Å (5 O), In at 2.59 Å (4 O)", "Bader_charge_e": -0.86}, {"atom": "N", "its_metals_(and_how_many_O_each_has)": "In at 2.08 Å (4 O), In at 2.13 Å (5 O), In at 2.33 Å (5 O)", "Bader_charge_e": -0.91}], "from_the_chosen_site_Å": 1.53, "film's_change": {"furthest_move": "O by 1.86 Å", "move_over_0.5_Å": "8 O", "bonds_broken": "5 In–O", "bonds_made": "6 In–O"}, "atoms_within_3.5_Å_xyz": "O 0.04 -0.48 0.59; N -0.04 0.48 -0.59; In -0.22 2.09 0.71; In -0.58 -2.33 -0.36; In 1.48 0.06 -2.02; In 2.06 -1.36 0.96; O 1.49 -1.95 -1.02; O -2.32 -1.21 -0.46; In -1.89 0.27 -2.00; O -1.84 1.30 1.68; O 2.61 0.57 1.22; O -0.47 -0.46 -3.40", "its_own_atoms'_wavenumbers_cm⁻¹": [755, 670, 492, 419, 383, 265], "highest_filled_Kohn–Sham_level,_where_it's_over_the_valence_edge_and_lies_at_the_defect,_from_the_conduction_edge_eV": {"r²SCAN": -0.8, "HSE06": -1.69, "DD-PBE0": -2.31, "HISS": -2.58, "HSE06, relaxed": -1.67}, "formation_energy_eV": {"r²SCAN": 5.49, "HSE06": 5.49, "DD-PBE0": 5.79, "HISS": 6.15, "HSE06, relaxed": 5.56}, "of_which_the_images'_correction_in_r²SCAN_eV": 0.08, "to_add_for_a_free_energy_eV": {"against": "1 bar of N₂ and 0.2 bar of O₂"}}, {"charge": "0", "starting_structures": "8, of which 1 shared their charge with a band, or had no bond to hold it", "its_anions": [{"atom": "N", "its_metals_(and_how_many_O_each_has)": "In at 2.09 Å (5 O), In at 2.10 Å (4 O), In at 2.23 Å (5 O), In at 2.35 Å (5 O)", "Bader_charge_e": -1.21, "spin": 0.67}], "atoms_with_at_least_0.1_of_the_hole's_spin": [{"atom": "N", "its_metals_(and_how_many_O_each_has)": "In at 2.09 Å (5 O), In at 2.10 Å (4 O), In at 2.23 Å (5 O), In at 2.35 Å (5 O)", "Bader_charge_e": -1.21, "spin": 0.67, "is_the_defect's_own_atom": true}], "from_the_chosen_site_Å": 0.13, "film's_change": {"furthest_move": "O by 0.51 Å", "move_over_0.5_Å": "1 O", "bonds_broken": "1 In–O", "bonds_made": "1 In–O"}, "atoms_within_3.5_Å_xyz": "N 0.00 0.00 0.00; In 1.50 -0.99 -1.06; In -0.16 1.02 1.82; In -1.82 -0.68 -1.09; In 0.41 1.97 -1.22; O -0.84 2.58 0.43; O -1.47 1.24 -2.06; O 1.20 -2.55 0.41; O -0.37 -1.48 -2.45; O -2.10 -2.08 0.54; O 1.47 0.54 -2.65; O -1.97 0.31 2.49; O 2.29 2.25 -0.34; O 0.58 -0.51 3.16", "formation_energy_eV": {"r²SCAN": 5.04, "HSE06": 5.17, "DD-PBE0": 5.17, "HISS": 5.37, "HSE06, relaxed": 5.16}}, {"charge": "−1", "starting_structures": "25", "it_is": "a nitride ion", "its_anions": [{"atom": "N", "its_metals_(and_how_many_O_each_has)": "In at 2.03 Å (5 O), In at 2.05 Å (4 O), In at 2.13 Å (5 O), In at 2.15 Å (5 O)", "Bader_charge_e": -1.55}], "from_the_chosen_site_Å": 0.05, "film's_change": {"furthest_move": "O by 0.16 Å"}, "atoms_within_3.5_Å_xyz": "N 0.00 0.00 0.00; In 1.50 -1.10 -0.80; In -0.22 0.89 1.83; In 0.34 1.80 -1.09; In -1.80 -0.67 -0.97; O -0.98 2.55 0.53; O -0.42 -1.43 -2.45; O -1.63 1.23 -2.08; O 1.95 0.49 -2.31; O 1.20 -2.78 0.55; O -2.16 -2.12 0.62; O 2.24 2.19 -0.16; O -2.05 0.28 2.58; O 0.49 -0.60 3.26", "its_own_atoms'_wavenumbers_cm⁻¹": [766, 561, 506], "highest_filled_Kohn–Sham_level,_where_it's_over_the_valence_edge_and_lies_at_the_defect,_from_the_conduction_edge_eV": {"r²SCAN": -0.57, "HSE06": -1.38, "DD-PBE0": -2.0, "HISS": -2.18, "HSE06, relaxed": -1.47}, "formation_energy_eV": {"r²SCAN": 4.71, "HSE06": 4.45, "DD-PBE0": 4.18, "HISS": 4.22, "HSE06, relaxed": 4.4}, "of_which_the_images'_correction_in_r²SCAN_eV": 0.1, "to_add_for_a_free_energy_eV": {"against": "1 bar of N₂ and 0.2 bar of O₂", "100 °C": -0.05}}], "between_the_charges'_forms_in_r²SCAN_Å": {"+1 and 0": 1.4, "+1 and −1": 1.5, "0 and −1": 0.2}, "levels_from_the_conduction_edge_eV": {"(+1/−1)": {"r²SCAN": -0.39, "HSE06": -0.52, "DD-PBE0": -0.8, "HISS": -0.96, "HSE06, relaxed": -0.58}, "(+1/0)": {"r²SCAN": -0.45, "HSE06": -0.33, "DD-PBE0": -0.61, "HISS": -0.78, "HSE06, relaxed": -0.4}, "(0/−1)": {"r²SCAN": -0.33, "HSE06": -0.72, "DD-PBE0": -0.99, "HISS": -1.14, "HSE06, relaxed": -0.77}}, "those_levels_over_the_valence_edge_eV": {"(+1/−1)": {"r²SCAN": 0.75, "HSE06": 1.58, "DD-PBE0": 1.92, "HISS": 2.08, "HSE06, relaxed": 1.55}, "(+1/0)": {"r²SCAN": 0.69, "HSE06": 1.77, "DD-PBE0": 2.11, "HISS": 2.25, "HSE06, relaxed": 1.74}, "(0/−1)": {"r²SCAN": 0.81, "HSE06": 1.38, "DD-PBE0": 1.73, "HISS": 1.9, "HSE06, relaxed": 1.37}}, "correlation_energy_U,_the_second_electron's_level_less_the_first's_eV": {"r²SCAN": 0.12, "HSE06": -0.39, "DD-PBE0": -0.38, "HISS": -0.36, "HSE06, relaxed": -0.37}, "stablest_of_these_charges_at_the_conduction_edge,_before_any_hop": {"r²SCAN": "−1", "HSE06": "−1", "DD-PBE0": "−1", "HISS": "−1", "HSE06, relaxed": "−1"}, "those_methods_agree_on_it": true, "notes": ["Adding this defect and undoing it lowered the cell by 0.44 eV in r²SCAN, so the search began again from the lower cell, in which the chosen O may have moved, and all values are counted from that."], "note_on_the_runs": "A run of rough relaxations has up to four, with the time of all and the steps of the longest.", "run_times": ["rough r²SCAN relaxations of a search, in our DFT code, 95 runs (180 atoms): 59 to 2,608 s each on 4 vCPUs (AMD EPYC, Intel Xeon).", "relaxations with a learned potential, and not DFT, 6 runs (180 atoms): 4 to 8 s each on one shared H100.", "r²SCAN relaxation and single point, in our DFT code, 7 runs (180 atoms): 235 to 563 s each on 8 vCPUs (AMD EPYC, Intel Xeon).", "single points in HSE06, DD-PBE0, HISS, with the search for lower states, in our DFT code, 4 runs (180 atoms): 49 to 126 s each on one H100.", "HSE06 relaxation and single point, in our DFT code, 4 runs (180 atoms): 22 to 52 s each on one H100.", "r²SCAN force constants by finite differences, in our DFT code, 3 runs (180 atoms): 259 to 511 s each on 8 vCPUs (AMD EPYC, Intel Xeon).", "the molecule N₂ in each method, with its modes, in our DFT code (2 atoms): 178 s on 8 vCPUs (Intel Xeon).", "the molecule O₂ in each method, in our DFT code (2 atoms): 53 s on one H200.", "rough r²SCAN relaxations of a search, in our DFT code (180 atoms): 16 s on one H200.", "single points in r²SCAN, HSE06, DD-PBE0, HISS, with the search for lower states, in our DFT code (180 atoms): 165 s on one H100.", "single points in HSE06, with the search for lower states, in our DFT code (180 atoms): 44 s on one H100.", "r²SCAN relaxation and single point, in our DFT code (180 atoms): 17 s on one H200."]}